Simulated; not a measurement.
{"formula": "ScCoZn11", "space_group": "C2/m", "property": "plasma frequency and Fermi velocity", "method": {"name": "r²SCAN", "program": "The DFT code and BoltzTraP2 26.3.1", "known_error": "In our tests on 28 metals, its plasma frequencies missed the measured ones by 13% in the median and were mostly too high, most of all in the magnets Fe and FeSn, at 1.7 and 2.6 times the measured."}, "notes": ["BoltzTraP2 interpolated the bands from 3274 irreducible k-points. The sums over the Fermi surface are at 300 K, without spin–orbit coupling. The plasma frequency is Drude's, unscreened. All electrons are taken to have one mean free path λ, which isn't calculated. Correlations that make electrons heavier are left out.", "These are the figures of the magnetic order that is given, and can change much with that order.", "The remaining notes are on the crystal's structure and ground state.", "r²SCAN puts the magnetic metals Cr, Fe and Co too low in energy beside many of their compounds, so one that has been made can seem unstable, most of all where that element is among its competing phases.", "r²SCAN can give a metal moments that are too large, or that the real one lacks, and can choose the wrong order."], "values": {"plasma_frequency_eV": 3.36, "rms_fermi_velocity_1e5_m_per_s": 4.1, "resistivity_times_mean_free_path_1e-16_ohm_m2": 19.5, "lowest_plasma_frequency_eV": 2.97, "highest_plasma_frequency_eV": 3.85, "resistivity_times_mean_free_path_along_best_axis_1e-16_ohm_m2": 16.9, "resistivity_times_mean_free_path_along_worst_axis_1e-16_ohm_m2": 22.8}, "structure": {"cell": {"a": 4.999, "b": 12.323, "c": 6.53, "beta": 111.98}, "sites": [["Sc", "2a", 0, 0, 0], ["Co", "2c", 0, 0, 0.5], ["Zn", "2d", 0, 0.5, 0.5], ["Zn", "4e", 0.25, 0.25, 0], ["Zn", "8j", 0.1157, 0.3945, 0.2163], ["Zn", "8j", 0.1605, 0.1706, 0.3557]], "relaxed_in": "r²SCAN", "starting_structure": "a calculated one from the Alexandria database"}, "ground_state": {"method": "r²SCAN", "program": "dft", "energy_above_hull_meV_per_atom": 20, "magnetic_order": "antiferromagnetic"}, "notes_on_the_results": {"notes": ["The plasma frequency is 3.85 eV along a, 3.21 normal to the ab plane and 2.97 along b, with a root mean square of 3.36. On their own k-mesh, these sums have 0.37 states per eV and atom at the Fermi level.", "The resistivity times λ is 16.9 × 10⁻¹⁶ Ω m² at 3° from a, 19.8 at 3° from the normal to the ab plane and 22.8 along b, with a harmonic mean of 19.5."]}, "run_times": {"this_property": ["r²SCAN single point with band energies, 15 runs (26 atoms, 240 k-points, spin-polarised): from 94 s (bands at 64 k-points) to 4.5 min (bands at 597 k-points) on 16 vCPUs (AMD EPYC), summing to 50 min.", "BoltzTraP2, band interpolation and Boltzmann transport, 4 runs (26 atoms): from 4 s (20 bands, 64 irreducible k-points) to 11 s (24 bands, 1,194 irreducible k-points) on 4 vCPUs (AMD EPYC), summing to 25 s.", "BoltzTraP2, band interpolation and Boltzmann transport (26 atoms, 24 bands, 3,274 irreducible k-points): 42 s on 32 vCPUs (AMD EPYC).", "Together these used 14 vCPU-hours."]}}